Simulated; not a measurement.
{"material": "Au(111) on IrO₂(100) (rutile structure)", "family": "metal films on metallic oxides", "design": {"metal": "Au(111)", "substrate": "IrO2(100)"}, "interface": "Au(111) on IrO₂(100) (rutile structure)", "metal_structure": "fcc", "model": "A clean film on a clean face, at 0 K. It is strained to a common cell with at least six of its atoms to a layer, and never to a smaller one or a multiple of that, even where the two lattices match, so it usually meets the face at many different sites. The work of adhesion is the work to part them, or twice the metal's surface energy if that is less. The contact angle follows from it by the Young–Dupré equation.", "method": "r²SCAN+rVV10 with PAW at 450 eV, in the DFT code. The learned potential PET-MAD searched for the face's reconstruction and the film's placing, and DFT relaxed the lowest that it found, with the ceramic's lower half held and the film's outer layers rigid. There is no dipole correction. Each material's crystal and surface energy, and an insulator's band edges, were calculated once beforehand, and aren't among this design's timed runs.", "check_against_measurements": {"summary": "No measurement of wetting was found for these crystals, so the values are unchecked. On insulating oxides and halides, the same method's changes were 0.73 J/m² off, against 0.84 for predicting none.", "properties": {}}, "known_limit": "There is no Hubbard U, and no spin unless the metal is a magnet, so the oxide's metal ions at the cut face may be poorly described.", "work_of_adhesion_J_per_m2": 1.61, "work_to_part_J_per_m2": 1.61, "work_to_part_before_sides_relax_J_per_m2": 2.09, "work_to_part_by_PET_MAD_J_per_m2": 0.74, "given_back_as_sides_relax_J_per_m2": {"film": 0.12, "ceramic": 0.35}, "contact_angle_degrees": 72, "metal_surface_energy_J_per_m2": 1.22, "ceramic_surface_energy_mean_of_both_faces_J_per_m2": 2.69, "first_layer_above_highest_ceramic_atom_angstrom": 1.76, "first_layer_to_nearest_ceramic_atom": {"Au–O": {"least_angstrom": 2.13, "mean_angstrom": 2.54, "film_atoms": 13, "film_atoms_near_the_least": 8, "near_means_within_angstrom": 0.35}, "Au–Ir": {"least_angstrom": 2.68, "mean_angstrom": 3.01, "film_atoms": 13, "film_atoms_near_the_least": 7, "near_means_within_angstrom": 0.35}}, "in_the_top_angstrom_of_a_cell_of_the_bare_face": "1 O and 1 Ir", "area_angstrom2": 98.9, "film_principal_strains": [0.038, 0.007], "angle_as_laid_between_film_shortest_in_plane_bond_and_face_shortest_repeat_degrees": 6.7, "k_mesh": [4, 2, 1], "crystals": ["IrO₂ is indexed in P42/mnm, with a = 4.473 Å, c = 3.159 Å, as DFT relaxed it. It started from the Crystallography Open Database's entry 2101854, which PET-MAD relaxed first."], "structure_relaxed_by_PET_MAD": {"cell_angstrom": [[-4.473, -6.318, 0.0], [8.946, -9.477, 0.0], [0.0, 0.0, 28.444]], "elements": ["O", "O", "O", "O", "O", "O", "O", "Ir", "Ir", "Ir", "Ir", "Ir", "Ir", "Ir", "O", "O", "O", "O", "O", "O", "O", "O", "O", "O", "O", "O", "O", "O", "Ir", "Ir", "Ir", "Ir", "Ir", "Ir", "Ir", "O", "O", "O", "O", "O", "O", "O", "O", "O", "O", "O", "O", "O", "O", "Ir", "Ir", "Ir", "Ir", "Ir", "Ir", "Ir", "O", "O", "O", "O", "O", "O", "O", "O", "O", "O", "O", "O", "O", "O", "Ir", "Ir", "Ir", "Ir", "Ir", "Ir", "Ir", "O", "O", "O", "O", "O", "O", "O", "Au", "Au", "Au", "Au", "Au", "Au", "Au", "Au", "Au", "Au", "Au", "Au", "Au", "Au", "Au", "Au", "Au", "Au", "Au", "Au", "Au", "Au", "Au", "Au", "Au", "Au", "Au", "Au", "Au", "Au", "Au", "Au", "Au", "Au", "Au", "Au", "Au", "Au", "Au", "Au", "Au", "Au", "Au", "Au", "Au", "Au", "Au", "Au", "Au", "Au", "Au", "Au"], "positions_angstrom": [[1.524, -12.639, 5.5], [1.524, -9.48, 5.5], [1.524, -3.162, 5.5], [1.524, -6.321, 5.5], [-2.95, -6.321, 5.5], [5.997, -12.639, 5.5], [5.997, -9.48, 5.5], [2.205, -11.06, 6.424], [2.205, -7.901, 6.424], [-2.269, -7.901, 6.424], [2.205, -4.742, 6.424], [-2.269, -4.742, 6.424], [6.678, -11.06, 6.424], [6.678, -7.901, 6.424], [3.149, -12.639, 7.242], [3.149, -9.48, 7.242], [-1.324, -9.48, 7.242], [3.149, -6.321, 7.242], [-1.324, -6.321, 7.242], [-1.324, -3.162, 7.242], [7.622, -9.48, 7.242], [0.925, -11.058, 7.863], [0.925, -7.899, 7.863], [0.925, -1.58, 7.863], [0.925, -4.739, 7.863], [5.398, -14.217, 7.863], [5.398, -11.058, 7.863], [5.398, -7.899, 7.863], [4.474, -12.637, 8.658], [4.474, -9.478, 8.658], [0.0, -9.478, 8.658], [4.474, -6.319, 8.658], [0.0, -6.319, 8.658], [0.0, -3.16, 8.658], [0.0, -0.0, 8.658], [3.618, -11.057, 9.526], [3.618, -7.898, 9.526], [-0.856, -7.898, 9.526], [3.618, -4.739, 9.526], [-0.856, -4.739, 9.526], [-0.856, -1.58, 9.526], [3.618, -14.216, 9.526], [5.809, -6.323, 10.103], [1.334, -9.488, 10.101], [1.352, -3.156, 10.091], [1.338, -6.324, 10.101], [-3.12, -6.311, 10.091], [5.822, -12.631, 10.098], [5.815, -9.477, 10.102], [2.24, -11.065, 10.947], [2.242, -7.912, 10.939], [-2.211, -7.892, 10.931], [2.256, -4.74, 10.932], [-2.21, -4.723, 10.941], [6.732, -11.049, 10.948], [6.722, -7.896, 10.948], [3.184, -12.636, 11.695], [3.183, -9.49, 11.683], [-1.291, -9.474, 11.698], [3.179, -6.332, 11.676], [-1.298, -6.31, 11.714], [-1.278, -3.151, 11.701], [7.664, -9.468, 11.693], [0.945, -11.081, 12.443], [0.961, -7.938, 12.436], [1.001, -1.552, 12.404], [0.989, -4.734, 12.41], [5.478, -14.191, 12.43], [5.466, -11.045, 12.449], [5.442, -7.901, 12.448], [4.517, -12.626, 13.191], [4.485, -9.479, 13.195], [-0.008, -9.504, 13.221], [4.457, -6.339, 13.198], [0.025, -6.325, 13.161], [0.078, -3.126, 13.174], [9.012, -9.451, 13.18], [3.509, -11.067, 13.869], [3.448, -7.925, 13.854], [-0.87, -7.901, 14.026], [3.436, -4.788, 13.881], [-0.853, -4.701, 13.911], [-0.91, -1.549, 13.856], [3.542, -14.209, 13.866], [3.402, -17.249, 16.009], [3.698, -20.299, 16.05], [0.875, -12.742, 15.712], [1.018, -15.772, 15.676], [1.19, -18.978, 15.62], [5.814, -15.663, 15.527], [-3.019, -9.002, 15.445], [-1.927, -11.478, 15.904], [-1.494, -14.41, 15.989], [3.23, -11.155, 16.018], [3.31, -14.189, 16.02], [0.335, -7.061, 15.835], [0.732, -9.872, 15.774], [4.49, -15.553, 18.212], [4.851, -18.422, 18.194], [1.437, -11.276, 18.233], [1.722, -14.222, 18.25], [2.01, -17.17, 18.288], [2.335, -20.101, 18.313], [-1.72, -7.161, 18.024], [-1.308, -9.951, 18.171], [-0.944, -12.898, 18.259], [-0.628, -15.889, 18.27], [4.155, -12.577, 18.255], [-3.684, -11.795, 18.18], [1.112, -8.362, 18.235], [5.203, -13.866, 20.577], [5.547, -16.783, 20.577], [2.106, -9.735, 20.577], [2.45, -12.652, 20.577], [2.794, -15.568, 20.577], [3.138, -18.484, 20.577], [-0.991, -5.604, 20.577], [-0.647, -8.52, 20.577], [-0.303, -11.436, 20.577], [0.041, -14.352, 20.577], [0.386, -17.269, 20.577], [-3.055, -10.221, 20.577], [-2.711, -13.138, 20.577], [3.826, -16.945, 22.944], [4.17, -19.861, 22.944], [0.73, -12.813, 22.944], [1.074, -15.73, 22.944], [1.418, -18.646, 22.944], [6.235, -15.244, 22.944], [-2.367, -8.682, 22.944], [-2.023, -11.598, 22.944], [-1.679, -14.514, 22.944], [3.138, -11.112, 22.944], [3.482, -14.028, 22.944], [0.041, -6.981, 22.944], [0.386, -9.897, 22.944]]}, "structure_relaxed_by_DFT": {"cell_angstrom": [[-4.473, -6.318, 0.0], [8.946, -9.477, 0.0], [0.0, 0.0, 28.444]], "elements": ["O", "O", "O", "O", "O", "O", "O", "Ir", "Ir", "Ir", "Ir", "Ir", "Ir", "Ir", "O", "O", "O", "O", "O", "O", "O", "O", "O", "O", "O", "O", "O", "O", "Ir", "Ir", "Ir", "Ir", "Ir", "Ir", "Ir", "O", "O", "O", "O", "O", "O", "O", "O", "O", "O", "O", "O", "O", "O", "Ir", "Ir", "Ir", "Ir", "Ir", "Ir", "Ir", "O", "O", "O", "O", "O", "O", "O", "O", "O", "O", "O", "O", "O", "O", "Ir", "Ir", "Ir", "Ir", "Ir", "Ir", "Ir", "O", "O", "O", "O", "O", "O", "O", "Au", "Au", "Au", "Au", "Au", "Au", "Au", "Au", "Au", "Au", "Au", "Au", "Au", "Au", "Au", "Au", "Au", "Au", "Au", "Au", "Au", "Au", "Au", "Au", "Au", "Au", "Au", "Au", "Au", "Au", "Au", "Au", "Au", "Au", "Au", "Au", "Au", "Au", "Au", "Au", "Au", "Au", "Au", "Au", "Au", "Au", "Au", "Au", "Au", "Au", "Au", "Au"], "positions_angstrom": [[1.524, -12.639, 5.5], [1.524, -9.48, 5.5], [1.524, -3.162, 5.5], [1.524, -6.321, 5.5], [-2.95, -6.321, 5.5], [5.997, -12.639, 5.5], [5.997, -9.48, 5.5], [2.205, -11.06, 6.424], [2.205, -7.901, 6.424], [-2.269, -7.901, 6.424], [2.205, -4.742, 6.424], [-2.269, -4.742, 6.424], [6.678, -11.06, 6.424], [6.678, -7.901, 6.424], [3.149, -12.639, 7.242], [3.149, -9.48, 7.242], [-1.324, -9.48, 7.242], [3.149, -6.321, 7.242], [-1.324, -6.321, 7.242], [-1.324, -3.162, 7.242], [7.622, -9.48, 7.242], [0.925, -11.058, 7.863], [0.925, -7.899, 7.863], [0.925, -1.58, 7.863], [0.925, -4.739, 7.863], [5.398, -14.217, 7.863], [5.398, -11.058, 7.863], [5.398, -7.899, 7.863], [4.474, -12.637, 8.658], [4.474, -9.478, 8.658], [0.0, -9.478, 8.658], [4.474, -6.319, 8.658], [0.0, -6.319, 8.658], [0.0, -3.16, 8.658], [0.0, -0.0, 8.658], [3.618, -11.057, 9.526], [3.618, -7.898, 9.526], [-0.856, -7.898, 9.526], [3.618, -4.739, 9.526], [-0.856, -4.739, 9.526], [-0.856, -1.58, 9.526], [3.618, -14.216, 9.526], [5.823, -6.322, 10.1], [1.344, -9.484, 10.099], [1.355, -3.158, 10.096], [1.346, -6.324, 10.097], [-3.111, -6.31, 10.092], [5.835, -12.628, 10.097], [5.83, -9.476, 10.1], [2.244, -11.064, 10.933], [2.235, -7.908, 10.933], [-2.215, -7.897, 10.919], [2.243, -4.748, 10.928], [-2.208, -4.727, 10.923], [6.742, -11.047, 10.932], [6.731, -7.898, 10.934], [3.201, -12.634, 11.661], [3.186, -9.486, 11.658], [-1.295, -9.481, 11.678], [3.179, -6.331, 11.657], [-1.274, -6.314, 11.664], [-1.25, -3.152, 11.661], [7.689, -9.469, 11.66], [0.963, -11.074, 12.402], [0.946, -7.926, 12.404], [1.005, -1.556, 12.377], [0.969, -4.756, 12.389], [5.496, -14.189, 12.394], [5.488, -11.042, 12.408], [5.463, -7.899, 12.406], [4.546, -12.625, 13.143], [4.511, -9.481, 13.139], [-0.0, -9.507, 13.166], [4.486, -6.338, 13.146], [-0.009, -6.323, 13.137], [0.063, -3.136, 13.141], [9.036, -9.451, 13.147], [3.488, -11.068, 13.761], [3.443, -7.925, 13.748], [-0.929, -7.936, 13.966], [3.43, -4.793, 13.788], [-0.938, -4.704, 13.853], [-0.948, -1.542, 13.769], [3.514, -14.204, 13.761], [3.498, -17.149, 15.898], [4.007, -20.028, 15.925], [0.802, -12.78, 15.7], [0.984, -15.81, 15.673], [1.238, -18.893, 15.598], [5.917, -15.448, 15.504], [-2.796, -8.742, 15.374], [-2.106, -11.433, 15.71], [-1.624, -14.386, 15.816], [3.132, -11.15, 15.863], [3.284, -14.167, 15.88], [0.207, -7.005, 15.792], [0.627, -9.879, 15.741], [4.446, -15.542, 18.059], [4.855, -18.404, 18.052], [1.402, -11.299, 18.082], [1.67, -14.246, 18.081], [1.957, -17.199, 18.096], [2.29, -20.124, 18.045], [-1.753, -7.155, 17.882], [-1.322, -9.947, 17.968], [-0.985, -12.877, 18.049], [-0.686, -15.882, 18.076], [4.111, -12.58, 18.076], [-3.701, -11.796, 18.078], [1.089, -8.368, 18.083], [5.193, -13.882, 20.338], [5.537, -16.799, 20.338], [2.096, -9.751, 20.338], [2.441, -12.668, 20.338], [2.785, -15.584, 20.338], [3.129, -18.5, 20.338], [-1.0, -5.62, 20.338], [-0.656, -8.536, 20.338], [-0.312, -11.452, 20.338], [0.032, -14.368, 20.338], [0.376, -17.285, 20.338], [-3.065, -10.237, 20.338], [-2.721, -13.154, 20.338], [3.817, -16.961, 22.706], [4.161, -19.877, 22.706], [0.72, -12.829, 22.706], [1.064, -15.746, 22.706], [1.408, -18.662, 22.706], [6.226, -15.26, 22.706], [-2.377, -8.698, 22.706], [-2.033, -11.614, 22.706], [-1.688, -14.53, 22.706], [3.129, -11.128, 22.706], [3.473, -14.044, 22.706], [0.032, -6.997, 22.706], [0.376, -9.913, 22.706]]}, "run_times": ["search of a film's placings with PET-MAD (136 atoms): 176 s on 16 vCPUs (AMD EPYC).", "r²SCAN+rVV10 relaxation of a slab, 5 runs (52 to 136 atoms): 85 to 599 s each on 16 vCPUs (AMD EPYC)."]}